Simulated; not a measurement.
{"formula": "La2Be2GeO7", "space_group": "P-42_1m", "property": "phonon spectrum", "method": {"name": "harmonic phonons by finite displacements in r²SCAN", "program": "The DFT code for the forces and phonopy 4.13 for the interpolation, with our own scripts for the force constants and sums", "known_error": "In our tests of r²SCAN on insulators without moments, the highest optical frequency at Γ, without any longitudinal shift, was typically 1.3% from the measured one (91 crystals) and the entropy at 298 K 1.2% (62), with nine in ten within about 6 and 4%, but one soft polar mode was 30% too low."}, "notes": ["The force constants are from frozen waves at 6 distinct wavevectors, on a superlattice that is at least 9 Å across.", "The LO–TO splitting is from Born charges and ε∞ found by perturbation theory with r²SCAN.", "The optical frequencies at Γ are without the shift of the longitudinal modes.", "On a superlattice under 10 Å across the displacements may be off by 5% or more, since it has few of the long waves on which they rest.", "The sums over the modes are given whether or not the crystal survives to each temperature, and leave out anharmonicity and thermal expansion.", "An instability between the calculated wavevectors could be missed, as could a weak one to a uniform strain.", "The Debye temperature is that of a Debye spectrum with the same mean frequency, and can lie far from the usual one, which rests on the sound waves.", "The dispersion's lines are in the reciprocal axes of the conventional cell, and run from Γ up to the wave that doubles the primitive cell. A point with * is interpolated, which is least sure for the lowest branches, and can make a real mode imaginary. At ζ = 0 the longitudinal modes have their shift for that direction. On a superlattice under 10 Å across, a low mode with * can be off by half or more, as one was in our test of HfVGe.", "The remaining notes are on the crystal's structure and ground state.", "The gap in r²SCAN is typically 20 to 30% too narrow, by our tests."], "structure": {"cell": {"a": 7.682, "c": 4.959}, "sites": [["La", "4e", 0.1608, 0.6608, 0.498], ["Be", "4e", 0.3672, 0.8672, 0.0372], ["Ge", "2a", 0, 0, 0], ["O", "2c", 0, 0.5, 0.8357], ["O", "4e", 0.3577, 0.8577, 0.7191], ["O", "8f", 0.077, 0.1735, 0.803]], "relaxed_in": "r²SCAN", "starting_structure": "a measured one from the Crystallography Open Database"}, "values": {"has_imaginary_modes": false, "highest_frequency_cm-1": 996, "optical_frequencies_at_gamma_cm-1": [93, 96, 96, 111, 135, 140, 140, 151, 167, 167, 175, 191, 192, 192, 220, 220, 229, 235, 235, 268, 268, 273, 277, 278, 278, 288, 292, 303, 303, 308, 332, 332, 346, 363, 370, 370, 415, 421, 421, 425, 436, 439, 463, 479, 479, 528, 528, 528, 569, 597, 599, 608, 608, 706, 714, 720, 720, 727, 733, 733, 764, 801, 802, 805, 805, 871, 883, 928, 928], "highest_longitudinal_frequency_at_gamma_cm-1": 992, "frequencies_at_zone_boundary_cm-1": {"X": [71, 71, 78, 78, 105, 105, 115, 115, 130, 130, 168, 168, 181, 181, 190, 190, 195, 195, 217, 217, 246, 246, 261, 261, 270, 270, 273, 273, 293, 293, 324, 324, 337, 337, 353, 353, 370, 370, 394, 394, 407, 407, 429, 429, 442, 442, 489, 489, 550, 550, 555, 555, 601, 601, 623, 623, 714, 714, 720, 720, 729, 729, 783, 783, 797, 797, 805, 805, 877, 877, 938, 938], "Z": [82, 82, 95, 101, 106, 113, 113, 137, 137, 145, 145, 153, 173, 178, 183, 183, 184, 196, 203, 206, 206, 215, 239, 239, 274, 277, 281, 281, 296, 308, 308, 312, 340, 340, 340, 351, 353, 380, 392, 392, 397, 438, 438, 465, 468, 468, 470, 489, 527, 527, 538, 557, 588, 588, 589, 611, 708, 708, 712, 716, 720, 730, 730, 770, 793, 796, 842, 842, 897, 914, 914, 996], "M": [86, 86, 97, 97, 98, 98, 99, 99, 157, 157, 170, 170, 176, 176, 176, 176, 206, 206, 213, 213, 231, 231, 249, 249, 269, 269, 289, 289, 300, 300, 320, 320, 332, 332, 357, 357, 371, 371, 380, 380, 404, 404, 441, 441, 452, 452, 475, 475, 548, 548, 559, 559, 600, 600, 626, 626, 713, 713, 717, 717, 727, 727, 789, 789, 801, 801, 804, 804, 882, 882, 931, 931], "R": [92, 92, 107, 107, 108, 108, 126, 126, 131, 131, 162, 162, 167, 167, 179, 179, 192, 192, 211, 211, 227, 227, 241, 241, 264, 264, 270, 270, 300, 300, 313, 313, 322, 322, 358, 358, 381, 381, 398, 398, 408, 408, 435, 435, 476, 476, 479, 479, 531, 531, 556, 556, 581, 581, 605, 605, 705, 705, 711, 711, 723, 723, 766, 766, 794, 794, 836, 836, 913, 913, 943, 943], "A": [93, 93, 112, 112, 115, 115, 117, 117, 120, 120, 159, 159, 170, 170, 190, 190, 205, 205, 218, 218, 225, 225, 229, 229, 260, 260, 274, 274, 297, 297, 312, 312, 322, 322, 355, 355, 372, 372, 383, 383, 422, 422, 448, 448, 465, 465, 471, 471, 546, 546, 558, 558, 586, 586, 596, 596, 701, 701, 711, 711, 726, 726, 775, 775, 794, 794, 837, 837, 914, 914, 933, 933]}, "dispersion_cm-1": {"(ζ, 0, 0)": {"ζ = 0": [0, 0, 0, 93, 96, 98, 111, 135, 140, 142, 151, 167, 175, 179, 191, 192, 194, 220, 220, 229, 235, 261, 268, 272, 273, 277, 278, 288, 288, 292, 303, 303, 308, 332, 346, 360, 363, 370, 391, 415, 421, 424, 425, 436, 439, 463, 479, 482, 528, 528, 569, 576, 597, 599, 608, 638, 706, 714, 720, 727, 727, 733, 764, 784, 801, 802, 805, 809, 871, 883, 928, 949], "ζ = 1/4*": [38, 42, 72, 93, 95, 100, 107, 124, 125, 147, 163, 169, 175, 184, 186, 191, 193, 209, 218, 227, 242, 247, 265, 269, 270, 274, 275, 279, 292, 295, 304, 316, 321, 340, 355, 358, 368, 368, 386, 404, 412, 416, 424, 439, 443, 451, 481, 488, 535, 538, 566, 569, 597, 600, 613, 634, 710, 715, 717, 727, 728, 729, 771, 785, 800, 801, 804, 807, 873, 881, 931, 946], "ζ = 1/2": [71, 71, 78, 78, 105, 105, 115, 115, 130, 130, 168, 168, 181, 181, 190, 190, 195, 195, 217, 217, 246, 246, 261, 261, 270, 270, 273, 273, 293, 293, 324, 324, 337, 337, 353, 353, 370, 370, 394, 394, 407, 407, 429, 429, 442, 442, 489, 489, 550, 550, 555, 555, 601, 601, 623, 623, 714, 714, 720, 720, 729, 729, 783, 783, 797, 797, 805, 805, 877, 877, 938, 938]}, "(ζ, ζ, 0)": {"ζ = 0": [0, 0, 0, 93, 96, 98, 111, 135, 140, 142, 151, 167, 175, 179, 191, 192, 194, 220, 220, 229, 235, 261, 268, 272, 273, 277, 278, 288, 288, 292, 303, 303, 308, 332, 346, 360, 363, 370, 391, 415, 421, 424, 425, 436, 439, 463, 479, 482, 528, 528, 569, 576, 597, 599, 608, 638, 706, 714, 720, 727, 727, 733, 764, 784, 801, 802, 805, 809, 871, 883, 928, 949], "ζ = 1/4*": [53, 54, 94, 97, 98, 101, 105, 117, 120, 151, 165, 170, 175, 179, 181, 190, 204, 206, 214, 231, 231, 239, 261, 261, 266, 268, 275, 283, 302, 302, 304, 324, 324, 339, 350, 357, 368, 371, 393, 394, 407, 413, 434, 439, 440, 451, 472, 489, 538, 545, 562, 565, 598, 601, 616, 632, 711, 713, 719, 723, 725, 730, 772, 792, 797, 801, 804, 809, 875, 882, 929, 942], "ζ = 1/2": [86, 86, 97, 97, 98, 98, 99, 99, 157, 157, 170, 170, 176, 176, 176, 176, 206, 206, 213, 213, 231, 231, 249, 249, 269, 269, 289, 289, 300, 300, 320, 320, 332, 332, 357, 357, 371, 371, 380, 380, 404, 404, 441, 441, 452, 452, 475, 475, 548, 548, 559, 559, 600, 600, 626, 626, 713, 713, 717, 717, 727, 727, 789, 789, 801, 801, 804, 804, 882, 882, 931, 931]}, "(0, 0, ζ)": {"ζ = 0": [0, 0, 0, 93, 96, 96, 111, 135, 140, 140, 151, 167, 167, 175, 192, 192, 210, 220, 224, 229, 235, 235, 268, 268, 273, 277, 278, 278, 288, 303, 303, 308, 332, 332, 346, 347, 370, 370, 390, 415, 421, 421, 426, 436, 439, 470, 479, 479, 528, 528, 528, 569, 598, 599, 608, 608, 706, 714, 720, 720, 733, 733, 737, 786, 801, 802, 805, 805, 871, 928, 928, 992], "ζ = 1/4*": [57, 57, 94, 102, 102, 105, 108, 121, 142, 142, 157, 157, 158, 181, 188, 188, 196, 208, 208, 223, 223, 225, 247, 247, 275, 278, 280, 280, 286, 307, 307, 312, 337, 337, 350, 350, 371, 383, 383, 393, 402, 428, 428, 455, 455, 474, 474, 485, 527, 527, 532, 564, 592, 598, 598, 606, 710, 713, 713, 713, 728, 731, 731, 778, 797, 799, 824, 824, 885, 921, 921, 994], "ζ = 1/2": [82, 82, 95, 101, 106, 113, 113, 137, 137, 145, 145, 153, 173, 178, 183, 183, 184, 196, 203, 206, 206, 215, 239, 239, 274, 277, 281, 281, 296, 308, 308, 312, 340, 340, 340, 351, 353, 380, 392, 392, 397, 438, 438, 465, 468, 468, 470, 489, 527, 527, 538, 557, 588, 588, 589, 611, 708, 708, 712, 716, 720, 730, 730, 770, 793, 796, 842, 842, 897, 914, 914, 996]}}, "density_of_states": {"bin_width_cm-1": 50, "percent_of_modes": [0, 5, 9, 10, 8, 9, 7, 8, 6, 5, 3, 5, 3, 0, 9, 5, 3, 1, 4, 1]}, "mean_frequency_cm-1": 417, "mean_frequency_by_element_cm-1": {"La": 141, "Be": 643, "Ge": 306, "O": 448}, "debye_temperature_of_the_mean_frequency_K": 800, "widest_gap_cm-1": 62, "branch_groups": [{"branches": 48, "range_cm-1": [0, 490], "kinetic_energy_percent": {"O": 59, "La": 25, "Ge": 10}}, {"branches": 8, "range_cm-1": [525, 638], "kinetic_energy_percent": {"O": 53, "Be": 44}}, {"branches": 12, "range_cm-1": [700, 842], "kinetic_energy_percent": {"O": 65, "Be": 27}}, {"branches": 4, "range_cm-1": [871, 996], "kinetic_energy_percent": {"Be": 64, "O": 35}}], "zero_point_energy_meV_per_atom": 77.6, "vibrational_free_energy_meV_per_atom": {"50 K": 77, "100 K": 76, "200 K": 68, "298 K": 54, "600 K": -24, "1000 K": -181}, "vibrational_entropy_J_per_K_mol_atoms": {"50 K": 0.9, "100 K": 4.0, "200 K": 10.9, "298 K": 17.2, "600 K": 31.5, "1000 K": 43.4}, "isochoric_heat_capacity_J_per_K_mol_atoms": {"50 K": 2.3, "100 K": 6.8, "200 K": 13.6, "298 K": 17.7, "600 K": 22.5, "1000 K": 24.0}, "isochoric_specific_heat_at_298_K_J_per_g_K": 0.441, "mean_on_site_force_constant_N_per_m": {"La": 206, "Be": 243, "Ge": 594, "O": 232}, "rms_displacement_along_one_axis_at_298_K_Å": {"La": 0.066, "Be": 0.075, "Ge": 0.058, "O": 0.078}, "rms_displacement_along_one_axis_at_0_K_Å": {"La": 0.032, "Be": 0.059, "Ge": 0.033, "O": 0.055}, "rms_displacement_by_axis_at_298_K_Å": {"La": {"c": 0.07, "perpendicular to c": 0.063}, "Be": {"c": 0.07, "perpendicular to c": 0.078}, "Ge": {"c": 0.061, "perpendicular to c": 0.057}, "O": {"c": 0.075, "perpendicular to c": 0.079}}}, "ground_state": {"method": "r²SCAN", "program": "dft", "energy_above_hull_meV_per_atom": 0, "magnetic_order": "none"}, "notes_on_the_results": {"notes": ["The zone's boundary is listed only where a wave doubles the cell. The softest mode there has 70% of its kinetic energy on La, 16% on O and 11% on Ge, and moves the atoms mostly along c. La moves furthest."]}, "run_times": {"this_property": ["r²SCAN single point (24 atoms, 64 k-points): 24 s on 4 vCPUs (AMD EPYC).", "r²SCAN single point, 91 runs: from 12 s (24 atoms, 64 k-points) to 30 s (48 atoms, 32 k-points) on 16 vCPUs (AMD EPYC), summing to 33 min.", "r²SCAN DFPT permittivity and Born charges with their ground state (24 atoms, 45 k-points, further k-points of its own for the field's response): 13 s on 16 vCPUs (AMD EPYC).", "phonopy, phonon spectrum and thermal properties from given force constants (24 atoms): 7 s on 4 vCPUs (Intel Xeon).", "phonopy, phonon density of states from given force constants (24 atoms): 2 s on 4 vCPUs (Intel Xeon).", "phonopy, phonon dispersion from given force constants (24 atoms): 2 s on 4 vCPUs (Intel Xeon).", "Together these used 8.8 vCPU-hours."]}}